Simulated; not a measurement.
{"material": "amorphous Zr₃₆Hf₂₆Nb₂₃Y₁₅ oxide", "nominal_atomic_percent": {"Hf": 8.55, "Nb": 7.57, "O": 67.11, "Y": 4.93, "Zr": 11.84}, "how_its_cells_were_made": "The learned potential PET-MAD-S 1.6 cooled 6 melts of about 99 atoms (starting temperature 4200 to 4400 K) at 92 to 290 K/ps, with its pressure corrected to DFT's, to 45% of their starting temperature, and then to 300 K in a few ps. VASP, in r²SCAN+rVV10 without spin, then relaxed each glass's atoms and volume at 0 K. Springs kept the hot anions from pairing. So fast a quench leaves more disorder than a real glass has, and the composition may really crystallise or unmix.", "cells": 6, "density": {"method": "The volume that VASP's r²SCAN+rVV10 gave after the learned potential's quench.", "known_error": "It was 4% from the measured density (root mean square) in 45 oxide glasses and dense films.", "g_per_cm3": 6.45}, "thermal_conductivity": {"method": "Calculated by the harmonic theory of Allen and Feldman, in r²SCAN+rVV10 without spin, by our plane-wave PAW DFT code. That relaxed each cell's atoms again at its volume, to 0.003 eV/Å, and found its force constants by perturbation theory, at 500 eV and Γ. They were interpolated to 4×4×4 wavevectors, with the long-ranged forces of the Born charges. A mode's diffusivity sums its couplings to the others by the heat flux, and we gave that sum's delta function a Gaussian's standard deviation of 1.1 to 1.2 meV, which is four spacings of the lower half of the modes. The modes have Bose–Einstein statistics, and the structure is frozen at every temperature. Anharmonicity, the long free paths of sound waves, any electrons' heat and a film's interfaces are left out.", "known_error": "It usually reads low, and it failed its check on films. For about 55 bulk oxide glasses at room temperature, it gave a median 0.8 of the measured value, and 0.65 to 1.1 for eight in ten. About a quarter of those were measured as diffusivities, which we multiplied by our own heat capacities. For 19 oxide and nitride films the median was 0.8 too, but that range was 0.5 to 1.6, and it predicted the changes between one laboratory's films no better than assuming none. In–Zn and In–Ga–Zn oxides read 0.45 to 0.75, and no oxide of Hf or Zr could be checked. Other temperatures are nearly unchecked, and the cold values can be much lower still, as Si₃N₄'s was at 100 K.", "numerical_tests": "In tests on three to fourteen oxide cells each, other k-points, a higher cutoff or HSE06 moved the value at 300 K by under 2%. Twice the atoms moved Al₂O₃'s by 2%, and SiO₂'s by −1 ± 8%. VASP's force constants, with our own sum, agreed within 3% in two cells.", "cautions": ["Some of these results are doubtful; see the notes after them."], "at_300_k_w_per_m_k": 0.932, "its_standard_error_over_the_cells": 0.03, "by_cell_at_300_k_w_per_m_k": {"1": 0.963, "2": 0.926, "3": 0.916, "4": 0.823, "5": 1.01, "6": 0.958}, "thermal_diffusivity_at_300_k_mm2_per_s": 0.369, "by_temperature_w_per_m_k": {"100 K": 0.445, "150 K": 0.631, "200 K": 0.767, "250 K": 0.863, "300 K": 0.932, "400 K": 1.02, "500 K": 1.06, "600 K": 1.09}, "notes_on_the_results": {"cautions": ["In cell 5, the Bragg reflections are near or over our limit for a glass, so there may be some crystalline order.", "In cell 5, some interpolated modes away from Γ are imaginary, and are left out."]}}, "minimum_thermal_conductivity": {"method": "Cahill and Pohl's formula, for comparison, with the speeds of sound from Voigt's averages of VASP's r²SCAN+rVV10 elastic constants. For those a learned potential proposed how the ions follow a strain.", "known_error": "For about 75 oxides and nitrides, the value at 300 K was a median 1.0 times the measured one, and 0.7 to 1.6 for eight in ten. Such cells' Young's moduli average about a fifth under the measured ones, so the speeds are probably a tenth low.", "longitudinal_and_transverse_speeds_km_per_s": [5.29, 2.76], "at_300_k_w_per_m_k": 0.99, "at_high_temperature_w_per_m_k": 1.1}, "thermodynamics": {"method": "Our harmonic sums over the same r²SCAN+rVV10 modes of our DFT code, at constant volume.", "known_error": "They weren't checked against measurements. They leave out anharmonicity, expansion, the glass transition and the configurational entropy.", "heat_capacity_j_per_g_k": {"100 K": 0.156, "150 K": 0.241, "200 K": 0.307, "250 K": 0.356, "300 K": 0.391, "400 K": 0.436, "500 K": 0.462, "600 K": 0.477}, "vibrational_entropy_at_300_k_j_per_k_and_mole_of_atoms": 19.3, "zero_point_energy_mev_per_atom": 68.4}, "vibrations": {"method": "Our sums over the same harmonic r²SCAN+rVV10 modes and Allen–Feldman diffusivities of our DFT code, with the cells pooled. A participation ratio is 1 where all atoms share a mode's energy equally.", "known_error": "They weren't checked against measurements. In four cells of various glasses, VASP's wavenumbers agreed within about 5 cm⁻¹ (root mean square). So small a cell describes the lowest band poorly, and overstates a localised mode's participation ratio.", "columns": ["per cent of the modes", "their mean diffusivity in mm²/s", "per cent of the conductivity at 300 K", "their mean participation ratio at Γ", "per cent of the infrared intensity at Γ, by the Born charges of every cell"], "by_wavenumber_per_cm": {"0 to 50": [1.4, 0.961, 4.8, 0.19, 0.1], "50 to 100": [6.3, 0.541, 12.1, 0.24, 0.8], "100 to 150": [9.1, 0.442, 14.0, 0.29, 1.9], "150 to 200": [8.9, 0.419, 12.6, 0.37, 4.1], "200 to 250": [8.9, 0.366, 10.6, 0.42, 7.7], "250 to 300": [8.9, 0.328, 9.1, 0.43, 10.6], "300 to 350": [7.9, 0.307, 7.1, 0.42, 12.4], "350 to 400": [7.2, 0.307, 6.1, 0.38, 14.3], "400 to 450": [7.1, 0.307, 5.6, 0.36, 11.8], "450 to 500": [6.8, 0.303, 4.9, 0.33, 9.7], "500 to 550": [6.6, 0.284, 4.1, 0.32, 7.8], "550 to 600": [5.3, 0.282, 3.0, 0.3, 6.4], "600 to 650": [4.2, 0.283, 2.1, 0.28, 4.0], "650 to 700": [3.4, 0.293, 1.6, 0.26, 2.5], "700 to 750": [3.0, 0.286, 1.2, 0.24, 2.1], "750 to 800": [2.8, 0.221, 0.8, 0.18, 1.8], "800 to 850": [1.4, 0.127, 0.2, 0.09, 0.9], "850 to 900": [0.7, 0.081, 0.1, 0.04, 0.8], "900 to 950": [0.1, 0.071, 0.0, 0.03, 0.2]}}, "dielectric_response": {"method": "Perturbation theory in r²SCAN+rVV10 by our DFT code, on a shifted 2×2×2 mesh, with the ions' part from the harmonic modes at Γ. One soft mode can dominate that part in a cell, so these are medians over every cell.", "known_error": "These weren't themselves checked against measurements. In 356 oxide cells both constants were a median 2% above those of a method in VASP, whose static constant erred by about 25% against measured oxides. That one was 1.6 to 1.8 times too high for five of nine films with much La or Zr, and only 0.4 to 0.6 of the four highest measured constants, those of Nb₂O₅, SrTa₂O₆, LaLuO₃ and a bismuth borate.", "electronic_dielectric_constant": 4.69, "static_dielectric_constant": 23.2, "mean_born_charges_e": {"Hf": 5.06, "Nb": 5.78, "O": -2.54, "Y": 4.11, "Zr": 5.28}}, "notes_on_the_results": {"remarks": ["1 of the 6 melts showed Bragg peaks at first, and ended amorphous only when cooled again, faster."]}, "run_times": ["r²SCAN+rVV10 relaxation, perturbation theory with a field and Allen–Feldman sums in our DFT code, 6 runs (98 to 100 atoms): 543 to 813 s each on 16 vCPUs (AMD EPYC)."]}